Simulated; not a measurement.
{"formula": "C20H26CoF8N4O10", "space_group": "P-1", "property": "band gap", "method": {"name": "HSE06, without phonons or spin–orbit coupling", "program": "dft", "known_error": "In our tests on 44 magnetic insulators of 3d metals, HSE06 missed the measured gap, mostly an edge of absorption, by 0.7 eV on average, and was usually too wide."}, "notes": ["The least direct gap is taken within one spin.", "Excitations within a partly filled d shell can absorb light far below this gap.", "Coordinates of k are in the reciprocal axes of the conventional cell.", "The remaining notes are on the crystal's structure and ground state.", "r²SCAN+rVV10 can choose the wrong magnetic order, or give one to a crystal that really has none."], "caution": "The crystal's structure or ground state is in some doubt; see the notes after the results.", "structure": {"cell": {"a": 8.881, "b": 9.209, "c": 9.534, "alpha": 68.44, "beta": 88.07, "gamma": 66.04}, "sites": [["N", "2i", 0.4098, 0.4463, 0.3224], ["N", "2i", 0.4574, 0.2902, 0.5635], ["H", "2i", 0.1915, 0.6638, 0.3215], ["H", "2i", 0.253, 0.4611, 0.6335], ["H", "2i", 0.267, 1.0259, 0.9658], ["H", "2i", 0.2651, 0.8861, 0.9051], ["H", "2i", 0.311, 0.5775, 0.0938], ["H", "2i", 0.3332, 0.8814, 0.2751], ["H", "2i", 0.3795, 0.7977, 0.5906], ["H", "2i", 0.3804, 0.0194, 0.7004], ["H", "2i", 0.4347, 0.1124, 0.167], ["H", "2i", 0.4239, 0.0605, 0.3633], ["H", "2i", 0.5037, 0.3887, 0.1384], ["H", "2i", 0.4985, 0.418, 0.8601], ["H", "2i", 0.4763, 0.1921, 0.7974], ["Co", "1a", 0, 0, 0], ["C", "2i", 0.0029, 0.9234, 0.5713], ["C", "2i", 0.0135, 0.4954, 0.9209], ["C", "2i", 0.0687, 0.9244, 0.719], ["C", "2i", 0.0786, 0.3092, 0.925], ["C", "2i", 0.2874, 0.5385, 0.3882], ["C", "2i", 0.3174, 0.4395, 0.5402], ["C", "2i", 0.4327, 0.5028, 0.1621], ["C", "2i", 0.4646, 0.8539, 0.2892], ["C", "2i", 0.488, 0.011, 0.2799], ["C", "2i", 0.4887, 0.7032, 0.5698], ["O", "2i", 0.0322, 0.743, 0.0733], ["O", "2i", 0.0401, 0.9938, 0.2177], ["O", "2i", 0.2226, 0.85, 0.7543], ["O", "2i", 0.2313, 0.2325, 0.9283], ["O", "2i", 0.2531, 0.9175, 0.9949], ["F", "2i", 0.1021, 0.7768, 0.5512], ["F", "2i", 0.1344, 0.4009, 0.1718], ["F", "2i", 0.1225, 0.5639, 0.8633], ["F", "2i", 0.1528, 0.0699, 0.4236]], "relaxed_in": "r²SCAN+rVV10", "starting_structure": "a measured one from the Crystallography Open Database"}, "values": {"band_gap_eV": 4.79, "gap_type": "indirect, but nearly direct", "valence_top_at": "Γ", "conduction_bottom_at": "zone-boundary point k = (0, 0.5, 0.5)", "least_direct_gap_eV": 4.81, "least_direct_gap_at": "zone-boundary point k = (0, 0.5, 0.5)"}, "ground_state": {"method": "r²SCAN+rVV10", "program": "dft", "energy_above_hull_meV_per_atom": 250, "band_gap_eV": 1.89, "magnetic_order": "ferromagnetic", "kind_of_order_is_decided_in_this_method": false}, "notes_on_the_results": {"notes": ["Both edges belong to the minority spin.", "The remaining notes are on the crystal's structure and ground state.", "The magnetic order is undecided, since the lowest states are too close to rank with confidence. The spins lie 8.9 Å or more apart and hardly couple, so they would be paramagnetic at all but the lowest temperatures."]}, "run_times": {"this_property": ["HSE06 single point with band energies (69 atoms, 12 k-points, bands at 6 k-points, spin-polarised): 80 s on 32 vCPUs (AMD EPYC)."]}}